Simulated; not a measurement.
{"material": "amorphous Al₀.₇Sc₀.₃O₁.₅ on 4H-SiC", "family": "amorphous insulators on GaN and silicon carbide", "design": {"channel": "4H-SiC", "host": "Al", "guest": "Sc", "share": 0.3, "nitrogen": 0}, "what": "one cell of amorphous Al₀.₇Sc₀.₃O₁.₅", "formula": "Al32Sc14O69", "method": "Quenched from the melt with the learned potential PET-MAD, which also gave the vibrations, and relaxed with its cell in r²SCAN (our DFT code). The gap with vibrations is from one snapshot, so its difference from the gap at rest is noisy. A gap is at Γ. It passes over one filled level for every 20 anions, and up to as many empty ones that are spread over fewer than ten atoms. Our DFT code is version 0.2.0, and VASP is version 6.6.1, in our patched build r10. PET-MAD gives forces in two ways, as the gradient of its energy and by a quicker direct prediction, which needn't agree with it. This cell was quenched with the gradient, and the glasses in the method's own check against measurements with the direct forces. The optical permittivity is from r²SCAN in VASP.", "check_against_measurements": {"summary": "Barriers for holes were compared with 18 photoemission values from three groups, mostly of simple oxides on GaN. A change of insulator within one group's values was 0.63 eV off, against 1.03 eV for predicting no change, but among the metal oxides alone it was hardly better than predicting no change. Barriers for electrons failed the same check (1.6 eV off, no better than no change), and oxynitrides, the interface's own dipole and the other properties are unchecked.", "properties": {"barrier for holes": {"bar": "missed, with an error in a change of 0.63 eV, where 0.5 was allowed and predicting no change gives 1.03", "least_change_taken_as_resolved": "0.65 eV"}}, "failed": {"barrier for electrons": "an error in a change of 1.63 eV, against a bar of 0.50 and 1.60 for predicting no change"}}, "known_limit": "Against 12 measured cases on GaN and SiC, ten of this method's conduction edges were within about 0.8 eV, as often high as low. MgO's was about 3 eV too low, and that of an oxide of Al and Ti 1.5 eV too high. So a change in the barrier for electrons between insulators was no better than predicting none.", "caveats": ["By our own rule, a cell is partly crystallised if its cations' strongest Bragg peak is over half a perfect crystal's. Glassy ones have 0.15 to 0.4 of it, and some lie between.", "The hybrid's gaps of these glasses can miss those of real films by about 2 eV either way. Silica's is 9.9 eV against a measured 8.9 (Afanas'ev and Stesmans, 2000), and MgO's barriers on GaN are 2.3 eV for holes and 0.1 for electrons, against a measured 1.2 and 2.8 (Supardan and colleagues, 2019)."], "quench_ps": 13.8, "partly_crystallised": false, "density_g_cm3": 3.232, "optical_permittivity_zz": 3.19, "gap_ev": {"r2scan": 4.555, "hse06": 5.703, "dielectric_dependent_pbe0": 7.085, "dielectric_dependent_pbe0_with_vibrations": 6.92}, "cations": {"Al": {"anions_around": 4.438, "median_bond_angstrom": 1.796}, "Sc": {"anions_around": 6.071, "median_bond_angstrom": 2.115}}, "largest_force_left_ev_angstrom": 0.025, "structure_from_learned_potential": {"lattice_angstrom": [[11.038, 0.0, 0.0], [0.0, 11.038, 0.0], [0.0, 0.0, 11.038]], "sites_fractional": [["O", 0.2451, 0.2427, 0.4766], ["O", 0.8028, 0.9219, 0.9387], ["O", 0.7234, 0.6035, 0.6635], ["O", 0.6131, 0.3259, 0.0879], ["Al", 0.0348, 0.9791, 0.7148], ["Al", 0.8699, 0.4244, 0.8788], ["Al", 0.5844, 0.414, 0.9474], ["Al", 0.1891, 0.8864, 0.9353], ["O", 0.8793, 0.0315, 0.2362], ["Sc", 0.7403, 0.5977, 0.4557], ["O", 0.8593, 0.7825, 0.2907], ["Al", 0.5412, 0.2493, 0.7101], ["Sc", 0.1439, 0.814, 0.5558], ["O", 0.6058, 0.7759, 0.928], ["Al", 0.4975, 0.2927, 0.2001], ["Sc", 0.5909, 0.1363, 0.9932], ["Al", 0.4726, 0.8551, 0.9807], ["O", 0.8245, 0.7458, 0.53], ["O", 0.9194, 0.5467, 0.4031], ["Al", 0.5009, 0.676, 0.369], ["O", 0.7201, 0.4164, 0.5103], ["Al", 0.8763, 0.8528, 0.4322], ["O", 0.0234, 0.9163, 0.4362], ["Al", 0.3187, 0.4126, 0.0224], ["O", 0.1812, 0.7157, 0.2535], ["O", 0.0545, 0.389, 0.5374], ["Al", 0.7675, 0.2896, 0.1341], ["Sc", 0.0364, 0.0297, 0.1191], ["O", 0.4263, 0.4371, 0.9018], ["O", 0.7732, 0.4372, 0.2212], ["O", 0.2448, 0.0375, 0.872], ["O", 0.7788, 0.6778, 0.0878], ["O", 0.9674, 0.5845, 0.6667], ["Al", 0.7147, 0.4435, 0.6775], ["O", 0.721, 0.4915, 0.8696], ["O", 0.4689, 0.6452, 0.7344], ["O", 0.1943, 0.4402, 0.3519], ["O", 0.4702, 0.9697, 0.5915], ["O", 0.0134, 0.1771, 0.4681], ["Al", 0.9477, 0.8137, 0.9199], ["Al", 0.7236, 0.0523, 0.3085], ["Al", 0.0227, 0.5429, 0.53], ["O", 0.9967, 0.5412, 0.1606], ["Sc", 0.7871, 0.8604, 0.1334], ["O", 0.2591, 0.5742, 0.791], ["O", 0.3371, 0.8042, 0.9136], ["O", 0.3763, 0.58, 0.3807], ["O", 0.9638, 0.8468, 0.0818], ["Al", 0.3317, 0.7141, 0.7817], ["O", 0.4911, 0.143, 0.1481], ["Al", 0.6661, 0.9129, 0.8416], ["Al", 0.9225, 0.4577, 0.2726], ["Sc", 0.3589, 0.4004, 0.4235], ["O", 0.1661, 0.0185, 0.6248], ["O", 0.655, 0.9706, 0.1821], ["O", 0.7258, 0.2161, 0.3035], ["O", 0.8035, 0.0001, 0.4488], ["O", 0.5859, 0.2629, 0.8652], ["Al", 0.4084, 0.4892, 0.7442], ["Al", 0.2197, 0.5991, 0.3544], ["O", 0.2692, 0.8226, 0.6909], ["Sc", 0.0604, 0.3886, 0.0627], ["O", 0.8731, 0.3547, 0.0233], ["Al", 0.4999, 0.0034, 0.2275], ["O", 0.7058, 0.0577, 0.7696], ["O", 0.099, 0.7354, 0.9181], ["O", 0.5781, 0.0206, 0.386], ["O", 0.4541, 0.8191, 0.3326], ["Sc", 0.9825, 0.2605, 0.6457], ["O", 0.1395, 0.6442, 0.4864], ["O", 0.8425, 0.3505, 0.7355], ["O", 0.0269, 0.154, 0.9806], ["Al", 0.7079, 0.6488, 0.9415], ["Al", 0.6899, 0.5641, 0.164], ["O", 0.6244, 0.2006, 0.5755], ["O", 0.184, 0.9269, 0.0905], ["Al", 0.5966, 0.7039, 0.6573], ["O", 0.5972, 0.5543, 0.0361], ["O", 0.555, 0.4117, 0.6956], ["O", 0.5745, 0.6857, 0.5058], ["O", 0.3907, 0.1884, 0.6981], ["Al", 0.2675, 0.2751, 0.6395], ["Al", 0.138, 0.5807, 0.8978], ["Sc", 0.2832, 0.873, 0.237], ["Al", 0.1645, 0.1785, 0.894], ["Al", 0.6529, 0.2879, 0.4373], ["Al", 0.9656, 0.0587, 0.3719], ["O", 0.3816, 0.3877, 0.1637], ["O", 0.2023, 0.5193, 0.0311], ["O", 0.6572, 0.8445, 0.6958], ["Sc", 0.8575, 0.0936, 0.8875], ["Al", 0.0973, 0.3118, 0.4012], ["O", 0.3597, 0.0333, 0.3199], ["O", 0.4298, 0.8954, 0.1248], ["Al", 0.435, 0.9389, 0.4386], ["O", 0.0178, 0.476, 0.8951], ["O", 0.5275, 0.985, 0.9043], ["O", 0.2693, 0.8877, 0.448], ["O", 0.1464, 0.2502, 0.7432], ["O", 0.1077, 0.0729, 0.2811], ["Al", 0.8719, 0.7068, 0.6839], ["Sc", 0.6548, 0.0143, 0.5916], ["O", 0.7644, 0.1524, 0.0376], ["O", 0.6295, 0.6151, 0.2988], ["O", 0.0057, 0.323, 0.263], ["Sc", 0.2033, 0.0615, 0.4337], ["O", 0.842, 0.7104, 0.8488], ["O", 0.2179, 0.2916, 0.9902], ["Sc", 0.3322, 0.0015, 0.7133], ["Sc", 0.0062, 0.7115, 0.1978], ["O", 0.036, 0.9433, 0.8733], ["O", 0.9865, 0.8348, 0.6705], ["O", 0.9393, 0.1031, 0.7196], ["O", 0.336, 0.4172, 0.6142], ["O", 0.5144, 0.3223, 0.3602]]}, "structure_after_r2scan": {"lattice_angstrom": [[11.156, -0.198, -0.025], [-0.198, 11.238, -0.1], [-0.025, -0.1, 10.645]], "sites_fractional": [["O", 0.2372, 0.2469, 0.4656], ["O", 0.8143, 0.9375, 0.938], ["O", 0.7185, 0.6108, 0.6721], ["O", 0.6112, 0.3346, 0.0858], ["Al", 0.0376, 0.9792, 0.7197], ["Al", 0.8774, 0.4219, 0.8791], ["Al", 0.5824, 0.414, 0.9368], ["Al", 0.2042, 0.8856, 0.9377], ["O", 0.8785, 0.0293, 0.2306], ["Sc", 0.7369, 0.6012, 0.4525], ["O", 0.8437, 0.7853, 0.2909], ["Al", 0.5342, 0.261, 0.6991], ["Sc", 0.1394, 0.8159, 0.5535], ["O", 0.6244, 0.7824, 0.9435], ["Al", 0.5012, 0.2902, 0.199], ["Sc", 0.5853, 0.1359, 0.9794], ["Al", 0.483, 0.85, 0.9828], ["O", 0.8221, 0.7483, 0.5321], ["O", 0.9212, 0.5564, 0.3997], ["Al", 0.4961, 0.6712, 0.3676], ["O", 0.7228, 0.4238, 0.5109], ["Al", 0.8677, 0.8586, 0.4346], ["O", 0.0163, 0.9192, 0.4358], ["Al", 0.3194, 0.41, 0.031], ["O", 0.167, 0.7131, 0.2579], ["O", 0.0503, 0.3914, 0.5399], ["Al", 0.7633, 0.2908, 0.1355], ["Sc", 0.0384, 0.0183, 0.1114], ["O", 0.422, 0.4325, 0.9032], ["O", 0.7708, 0.4385, 0.2222], ["O", 0.2575, 0.0435, 0.8798], ["O", 0.7857, 0.6668, 0.0925], ["O", 0.9506, 0.5805, 0.6703], ["Al", 0.7205, 0.451, 0.6836], ["O", 0.7339, 0.4892, 0.8689], ["O", 0.4673, 0.6505, 0.7364], ["O", 0.184, 0.4407, 0.3433], ["O", 0.4706, 0.9699, 0.5961], ["O", 0.004, 0.1813, 0.4702], ["Al", 0.9683, 0.8078, 0.9155], ["Al", 0.7259, 0.0531, 0.3033], ["Al", 0.0185, 0.5416, 0.5353], ["O", 0.9963, 0.5372, 0.1558], ["Sc", 0.782, 0.8574, 0.1228], ["O", 0.2612, 0.5735, 0.7909], ["O", 0.3442, 0.8019, 0.9163], ["O", 0.3671, 0.5792, 0.373], ["O", 0.9629, 0.8388, 0.0828], ["Al", 0.3292, 0.7148, 0.7773], ["O", 0.493, 0.1432, 0.1436], ["Al", 0.676, 0.9185, 0.8448], ["Al", 0.9202, 0.4581, 0.2715], ["Sc", 0.3537, 0.3998, 0.3951], ["O", 0.1661, 0.017, 0.6242], ["O", 0.6544, 0.9682, 0.1757], ["O", 0.7259, 0.2162, 0.3018], ["O", 0.8007, 0.0032, 0.451], ["O", 0.5802, 0.2651, 0.8579], ["Al", 0.4071, 0.4939, 0.7435], ["Al", 0.2107, 0.5972, 0.355], ["O", 0.2652, 0.8253, 0.6934], ["Sc", 0.0623, 0.3831, 0.0688], ["O", 0.8764, 0.3445, 0.0215], ["Al", 0.5017, 0.007, 0.2236], ["O", 0.7049, 0.0656, 0.7749], ["O", 0.109, 0.7287, 0.9205], ["O", 0.5786, 0.0188, 0.3852], ["O", 0.448, 0.8108, 0.3412], ["Sc", 0.9835, 0.2577, 0.6487], ["O", 0.1395, 0.6411, 0.4974], ["O", 0.8428, 0.3454, 0.7333], ["O", 0.0292, 0.1492, 0.9803], ["Al", 0.7163, 0.6478, 0.9396], ["Al", 0.6859, 0.5568, 0.1597], ["O", 0.6251, 0.2059, 0.5741], ["O", 0.1886, 0.9238, 0.0977], ["Al", 0.5973, 0.708, 0.6606], ["O", 0.5968, 0.5563, 0.0231], ["O", 0.5578, 0.4214, 0.7015], ["O", 0.5753, 0.681, 0.5051], ["O", 0.3882, 0.1908, 0.6844], ["Al", 0.2683, 0.2788, 0.633], ["Al", 0.1454, 0.5767, 0.9058], ["Sc", 0.2847, 0.8588, 0.2392], ["Al", 0.1693, 0.1764, 0.897], ["Al", 0.6561, 0.2932, 0.4366], ["Al", 0.9647, 0.0595, 0.3714], ["O", 0.3799, 0.3792, 0.1797], ["O", 0.2096, 0.5154, 0.0409], ["O", 0.6581, 0.85, 0.6952], ["Sc", 0.8527, 0.1103, 0.8919], ["Al", 0.0904, 0.3118, 0.3998], ["O", 0.3634, 0.0301, 0.3191], ["O", 0.4319, 0.892, 0.1272], ["Al", 0.4343, 0.9372, 0.4391], ["O", 0.0265, 0.4691, 0.8955], ["O", 0.5317, 0.9766, 0.9008], ["O", 0.2637, 0.8895, 0.4436], ["O", 0.1522, 0.2476, 0.743], ["O", 0.104, 0.0801, 0.2794], ["Al", 0.8695, 0.7075, 0.6859], ["Sc", 0.6517, 0.0214, 0.592], ["O", 0.7504, 0.1565, 0.0405], ["O", 0.6189, 0.6069, 0.2939], ["O", 0.9946, 0.3239, 0.2617], ["Sc", 0.2083, 0.0628, 0.4254], ["O", 0.8462, 0.7172, 0.8546], ["O", 0.2178, 0.2896, 0.0004], ["Sc", 0.3316, 0.0059, 0.7126], ["Sc", 0.9876, 0.7047, 0.2035], ["O", 0.0585, 0.9378, 0.8801], ["O", 0.9879, 0.8323, 0.6797], ["O", 0.9453, 0.099, 0.725], ["O", 0.3408, 0.4173, 0.6079], ["O", 0.5183, 0.3225, 0.3624]]}, "run_times": ["r²SCAN and HSE06 on the channel's crystal in our DFT code (8 atoms): 8 s on 16 vCPUs (Intel Xeon).", "melt and quench of the insulator on the channel with PET-MAD, 10 runs (290 atoms): 690 to 1,707 s each on 16 vCPUs (AMD EPYC, Intel Xeon).", "r²SCAN relaxation of the stack in our DFT code, 10 runs (386 atoms): 160 to 316 s each on 16 vCPUs (AMD EPYC, Intel Xeon).", "melt, quench and vibrations of the glass with PET-MAD, on its energy's gradient, 6 runs (115 atoms): 3,943 to 4,009 s each on 4 vCPUs (AMD EPYC).", "r²SCAN relaxation of the glass in our DFT code, 6 runs (115 atoms): 74 to 357 s each on 16 vCPUs (AMD EPYC, Intel Xeon).", "levels of the glass in our DFT code, once with HSE06 and twice with dielectric-dependent PBE0, 6 runs (115 atoms): 177 to 557 s each on 16 vCPUs (AMD EPYC, Intel Xeon)."]}